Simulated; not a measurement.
{"formula": "NiAs2", "space_group": "Pa-3", "property": "Seebeck coefficient against doping and temperature", "of": {"carriers": "electrons"}, "method": {"name": "Boltzmann equation at a constant relaxation time, on r²SCAN's bands with spin–orbit coupling", "program": "The DFT code and BoltzTraP2 26.3.1", "known_error": "In our tests on six undoped semimetals at 300 K, it had the wrong sign in four, and missed the measured coefficients by 9 to 177 μV/K. In later tests with the DFT code on ScAs and WSi₂, whose bands overlap by over 1 eV, it had the right signs, and missed their small coefficients by up to 7 μV/K. Our only test on a doped crystal whose bands overlap by over 0.1 eV in r²SCAN was Cu₃SbSe₄, which is really a semiconductor, and there it missed measured coefficients by up to 340 μV/K."}, "notes": ["BoltzTraP2 interpolated the bands from 647 k-points that symmetry leaves distinct, and misses further points near the edges by about 5 meV.", "Each mass is that of one parabolic band with as many electrons and the same conductivity or Seebeck coefficient. Those are of the electrons alone, and count the undoped crystal's own among them.", "While one sign of carrier conducts, the coefficient depends on how the relaxation time changes with energy, and not on its length. The second set of values has scattering in proportion to the density of states, which in doped crystals missed measurements by more, nearly always falling short, and sometimes had the wrong sign. Among undoped semimetals it had the measured sign in CoSi, NbP, NbAs, TaAs and ScAs, but on r²SCAN's bands not in Fe₂VAl.", "Doping only moves the Fermi level in the static crystal's bands, which is crude at 10²¹ per cm³. Phonon drag and polarons are left out, and whether the crystal can be so doped or so heated isn't calculated.", "The remaining notes are on the crystal's structure and ground state.", "The measured crystal that matches it was made under high pressure, and may be only metastable at normal pressure.", "A real form can lie above another if it is made at high pressure or temperature. DFT can also misrank two forms, as r²SCAN puts rutile above anatase, and hcp Co above bcc."], "caution": "Some of these results are doubtful; see the notes after them.", "structure": {"cell": {"a": 5.75}, "sites": [["Ni", "4a", 0, 0, 0], ["As", "8c", 0.3781, 0.3781, 0.3781]], "relaxed_in": "r²SCAN", "starting_structure": "a measured one from the Crystallography Open Database"}, "values": {"net_doping_per_cm3": [1e+18, 1e+19, 1e+20, 1e+21], "seebeck_coefficient_microvolt_per_K": {"300 K": [28, 28, 27, 8], "600 K": [40, 40, 38, 9], "900 K": [40, 40, 37, 8]}, "seebeck_coefficient_with_scattering_by_density_of_states_microvolt_per_K": {"300 K": [11, 10, 9, -6], "600 K": [19, 18, 16, -6], "900 K": [24, 24, 22, 0]}, "conductivity_over_relaxation_time_1e18_per_ohm_m_s": {"300 K": [110, 110, 100, 87], "600 K": [120, 120, 110, 99], "900 K": [130, 130, 130, 120]}, "undoped_seebeck_coefficient_microvolt_per_K": {"300 K": 28, "600 K": 40, "900 K": 40}, "undoped_seebeck_coefficient_with_scattering_by_density_of_states_microvolt_per_K": {"300 K": 11, "600 K": 19, "900 K": 24}, "undoped_conductivity_over_relaxation_time_1e18_per_ohm_m_s": {"300 K": 110, "600 K": 120, "900 K": 130}, "undoped_carriers_of_each_sign_per_cm3": {"300 K": 7e+20, "600 K": 8.1e+20, "900 K": 9.7e+20}, "fermi_level_above_the_conduction_band_bottom_eV": {"300 K": [0.23, 0.23, 0.24, 0.31], "600 K": [0.24, 0.24, 0.24, 0.31], "900 K": [0.24, 0.24, 0.25, 0.32]}, "conductivity_mass_in_electron_masses": {"300 K": [0.55, 0.55, 0.55, 0.56], "600 K": [0.56, 0.56, 0.56, 0.58], "900 K": [0.58, 0.58, 0.58, 0.6]}, "seebeck_mass_in_electron_masses": {"300 K": [1.5, 1.5, 1.5, 1.5], "600 K": [1.5, 1.5, 1.5, 1.6], "900 K": [1.6, 1.6, 1.6, 1.7]}, "overlap_of_these_bands_eV": 0.39}, "ground_state": {"method": "r²SCAN", "program": "dft", "energy_above_hull_meV_per_atom": 18, "magnetic_order": "none"}, "notes_on_the_results": {"notes": ["The undoped crystal's own electrons and holes change the coefficient by 10 μV/K or more up to 10²¹ per cm³ at 300 K, up to 10²¹ at 600 K and up to 10²¹ at 900 K, and the second set's often at heavier doping and lower temperature too. Those values, of which some even have their sign reversed, hang on the overlap, and on giving electrons and holes the same relaxation time. r²SCAN can close a real gap. HSE06 gives these bands no gap.", "The bands have an overlap of 0.39 eV, against an overlap of 0.38 eV without spin–orbit coupling. A narrow gap or an overlap can change much with the method, and these results with it.", "Within 0.3 eV of their bottom, the conduction bands have minima at Γ (one valley, shared by 2 bands), at Γ (one valley, 0.03 eV higher), at R (one valley, shared by 3 bands, 0.13 eV higher) and at R (one valley, 0.16 eV higher). Valleys with a barrier of under 15 meV between them count as one.", "If the real crystal has a gap, even HSE06 may leave it too narrow or closed, since the structure was relaxed without one, which can move the bonds that set it.", "The undoped values hang on the overlap, and the coefficient above all on the assumption that electrons and holes have the same relaxation time.", "No doping that was calculated gives the coefficient the carriers' own sign, so they have no power factor.", "The remaining notes are on the crystal's structure and ground state.", "The crystal lies 18 meV per atom above another structure of this formula, a measured one (COD 9012572) in space group Pnnm."]}, "run_times": {"this_property": ["r²SCAN+SOC single point with band energies, 6 runs (12 atoms, 250 k-points): from 19 s (bands at 22 k-points) to 42 s (bands at 133 k-points) on 16 vCPUs (AMD EPYC), summing to 3.6 min.", "BoltzTraP2, band interpolation and Boltzmann transport (12 atoms, 12 bands, 647 irreducible k-points): 21 s on 4 vCPUs (Intel Xeon).", "BoltzTraP2, band interpolation and search for valleys (12 atoms, 12 bands, 647 irreducible k-points): 18 s on 4 vCPUs (Intel Xeon).", "Together these used 60 vCPU-minutes."]}}